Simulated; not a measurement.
{"formula": "La4O4Se3", "space_group": "Amm2", "property": "Seebeck coefficient against doping and temperature", "of": {"carriers": "holes"}, "method": {"name": "Boltzmann equation at a constant relaxation time, on r²SCAN's bands with spin–orbit coupling", "program": "The DFT code and BoltzTraP2 26.3.1", "known_error": "In our only tests with gaps over 1 eV in r²SCAN, on three oxides and TiCoSb, whose gaps reach 2.2 eV, it fell short of all 14 measured coefficients, typically by a third. Our checks add no k-points between the lines that a note describes, so a value can occasionally be off by several times what they show, above all where many bands cross near an edge, as in a supercell."}, "notes": ["Each mass is that of one parabolic band with as many holes and the same conductivity or Seebeck coefficient.", "While one sign of carrier conducts, the coefficient depends on how the relaxation time changes with energy, and not on its length. The second set of values has scattering in proportion to the density of states, which in doped crystals missed measurements by more, nearly always falling short, and sometimes had the wrong sign.", "The highest power factor is sought among the dopings of 10¹⁷ to 10²¹ per cm³ that give the coefficient the carriers' own sign, and leave the Fermi level within 0.5 eV of the gap.", "Doping only moves the Fermi level in the static crystal's bands, which is crude at 10²¹ per cm³. Phonon drag and polarons are left out, and whether the crystal can be so doped or so heated isn't calculated.", "The remaining notes are on the crystal's structure and ground state.", "The gap in r²SCAN is typically 20 to 30% too narrow, by our tests."], "caution": "Some of these results are doubtful; see the notes after them.", "values": {"net_doping_per_cm3": [1e+18, 1e+19, 1e+20, 1e+21], "seebeck_coefficient_microvolt_per_K": {"300 K": [675, 477, 280, 83], "600 K": [723, 524, 326, 123], "900 K": [746, 548, 349, 146]}, "seebeck_coefficient_with_scattering_by_density_of_states_microvolt_per_K": {"300 K": [648, 450, 262, 94], "600 K": [724, 526, 328, 130], "900 K": [750, 552, 353, 150]}, "seebeck_coefficient_by_axis_microvolt_per_K": {"a": {"300 K": [674, 476, 279, 80], "600 K": [720, 522, 322, 119], "900 K": [742, 543, 344, 140]}, "b": {"300 K": [null, null, null, 143], "600 K": [796, 598, 399, 198], "900 K": [823, 624, 426, 220]}, "c": {"300 K": [null, null, null, null], "600 K": [null, null, null, null], "900 K": [null, null, null, null]}}, "conductivity_over_relaxation_time_1e18_per_ohm_m_s": {"300 K": [0.055, 0.55, 5.5, 49], "600 K": [0.048, 0.48, 4.8, 44], "900 K": [0.043, 0.43, 4.3, 39]}, "conductivity_over_relaxation_time_by_axis_1e18_per_ohm_m_s": {"a": {"300 K": [0.16, 1.6, 16, 140], "600 K": [0.14, 1.4, 14, 120], "900 K": [0.12, 1.2, 12, 110]}, "b": {"300 K": [null, null, null, 5.0], "600 K": [0.0056, 0.057, 0.57, 7.0], "900 K": [0.0072, 0.072, 0.73, 8.4]}, "c": {"300 K": [null, null, null, null], "600 K": [null, null, null, null], "900 K": [null, null, null, null]}}, "undoped_seebeck_coefficient_microvolt_per_K": {"900 K": -290}, "undoped_seebeck_coefficient_with_scattering_by_density_of_states_microvolt_per_K": {"900 K": -821}, "undoped_seebeck_coefficient_by_axis_microvolt_per_K": {"a": {"900 K": -307}, "b": {"900 K": 168}, "c": {"900 K": null}}, "undoped_conductivity_over_relaxation_time_1e18_per_ohm_m_s": {"900 K": 0.00035}, "undoped_conductivity_over_relaxation_time_by_axis_1e18_per_ohm_m_s": {"a": {"900 K": 0.001}, "b": {"900 K": 4e-05}, "c": {"900 K": 1.1e-05}}, "undoped_carriers_of_each_sign_per_cm3": {"900 K": 2900000000000000.0}, "fermi_level_below_the_valence_band_top_eV": {"300 K": [-0.14, -0.08, -0.02, 0.08], "600 K": [-0.33, -0.21, -0.09, 0.07], "900 K": [-0.53, -0.35, -0.17, 0.04]}, "conductivity_mass_in_electron_masses": {"300 K": [0.51, 0.51, 0.52, 0.58], "600 K": [0.58, 0.58, 0.59, 0.65], "900 K": [0.65, 0.65, 0.66, 0.72]}, "seebeck_mass_in_electron_masses": {"300 K": [4.1, 4.1, 4.0, 2.9], "600 K": [3.0, 3.0, 2.9, 2.3], "900 K": [2.4, 2.4, 2.3, 2.0]}, "highest_power_factor_over_relaxation_time_1e10_W_per_m_K2_s": {"300 K": 56, "600 K": 79, "900 K": 90}, "doping_at_that_power_factor_per_cm3": {"300 K": 3e+20, "600 K": 5e+20, "900 K": 6e+20}, "seebeck_coefficient_at_that_power_factor_microvolt_per_K": {"300 K": 178, "600 K": 188, "900 K": 191}, "gap_of_these_bands_eV": 1.82}, "structure": {"cell": {"a": 8.57, "b": 4.107, "c": 13.242}, "sites": [["La", "2a", 0, 0, 0], ["La", "2b", 0.5, 0, 0.0174], ["La", "4c", 0.2368, 0, 0.6844], ["O", "2a", 0, 0, 0.5864], ["O", "2b", 0.5, 0, 0.6148], ["O", "4c", 0.2439, 0, 0.0892], ["Se", "2a", 0, 0, 0.3105], ["Se", "4c", 0.3549, 0, 0.3568]], "relaxed_in": "r²SCAN", "starting_structure": "a measured one from the Crystallography Open Database"}, "ground_state": {"method": "r²SCAN", "program": "dft", "energy_above_hull_meV_per_atom": 0, "magnetic_order": "none"}, "notes_on_the_results": {"notes": ["The bands have a gap of 1.82 eV, against a gap of 1.83 eV without spin–orbit coupling. r²SCAN puts empty f bands too low and filled ones too high, so these results would be unreliable if the narrow f bands of La lay near a band edge, which this calculation doesn't tell.", "Within 0.3 eV of their top, the valence bands have maxima at a point near k = (0.5, 0.33, 1) (2 valleys), at the zone-boundary point k = (0.5, 0, 0) (one valley, 0.01 eV lower) and at the zone-boundary point k = (0.5, 0, 0) (one valley, 0.04 eV lower). Here k is in the reciprocal axes of the conventional cell. Valleys with a barrier of under 15 meV between them count as one. Where two bands cross, the interpolation can make the crossing look like a valley.", "The sums count the calculated bands' states within 1.2 eV of the band edges, with BoltzTraP2's limit on the Fermi function's argument (fd._FD_XMAX) set to 60. For the second set, our script finds the mean squared velocity at each energy in bins of 0.005 meV, on up to eight randomly shifted k-meshes.", "BoltzTraP2 interpolated the bands from 3,533 k-points that symmetry leaves distinct, and misses further points near the edges by about 1 meV. The crystal's lattice planes lie up to 8.6 Å apart, so each k-point near a band edge was put on a line of 12 across the zone, at right angles to those planes. As a check, the sums were repeated with lines of half as many, and with a Fourier series that is smoother from one line to the next, each time with other random shifts. That changes the given tables of Seebeck coefficients and conductivities by 5% or less, with a coefficient's size taken as at least 86 μV/K and at most 500. Any that it changes by over 5%, or doesn't give, is null, as is an axis's coefficient wherever its conductivity is. So is any mass or power factor that rests on one, or itself changes by over 10%, or whose best doping isn't settled.", "The undoped values hang on the gap, and the coefficient above all on the assumption that electrons and holes have the same relaxation time. At 900 K they hold only for a perfect crystal, since a real one's defects can outnumber so few carriers. At 300 and 600 K so few carriers cross the gap that they aren't given.", "The values without an axis are for grains of all orientations side by side. It can conduct under 5% as well along b and along c as it does at best, so the coefficient there is of little use."]}, "run_times": {"this_property": ["r²SCAN+SOC single point with band energies, 16 runs (11 atoms, 48 k-points): from 38 s (bands at 40 k-points) to 5.5 min (bands at 240 k-points) on 16 vCPUs, summing to 58 min.", "BoltzTraP2, band interpolation and Boltzmann transport, 3 runs (11 atoms, 14 bands): from 88 s (2,663 irreducible k-points) to 2.4 min (3,533 irreducible k-points) on 4 vCPUs (AMD EPYC), summing to 5.4 min.", "BoltzTraP2, band interpolation and search for valleys (11 atoms, 14 bands, 669 irreducible k-points): 14 s on 4 vCPUs (Intel Xeon).", "Together these used 16 vCPU-hours."]}}